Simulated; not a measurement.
{"subject": "A step of wet etching: the Si–O bond of Si(OH)–O at a corner of the cube Si₈O₁₂, whose other corners bear H, attacked in water by water, helped by H₃PO₄, with 3 further water molecules", "context": "The cluster is a free molecule that stands for one site of SiO₂, with no lattice to hold it. The etchant is met in hot phosphoric acid. Clusters and etchants are crossed systematically, so this needn't be a workable etch, and one step's rate isn't a film's etch rate.", "cluster_smiles": "O[Si:1]12O[SiH]3O[SiH]4O[SiH]5O[SiH](O3)O[SiH](O[SiH](O5)O[SiH](O4)O1)[O:2]2", "etchant_smiles": "[OH2:3].OP(O)(O)=O", "numbered_atoms": "1 is the centre, 2 leaves it, and 3 or an atom like it attacks. Protons on N, O, S and halogens are free to move, so the names are of the starting forms.", "total_charge": 0, "method": {"search": "A learned potential (OrbMol-v2), with a correction for the solvent that we fitted to DFT, searched at random for the complexes, intermediates and saddles, with protons passing directly or by way of the other molecules. It kept only paths on which the named etchant breaks the named bond, though a water may bind the centre too, and which leave the cluster's other bonds whole. So an attack by another of the molecules, on another bond or on a capping group may be faster. Most of that search ran on a quicker network that we taught to copy the potential, which then refined the lowest. All structures are closed shells, so no path by way of radicals, or of the solid's own electrons and holes, was searched.", "structures_and_vibrations": "B3LYP-D4 in PySCF, in a C-PCM continuum of water with SMD's radii (but at least 2 Å for metals), then converged the lowest candidates, followed each saddle downhill to both its ends by relaxations in short steps, and gave the vibrations, by differences of its forces. Its basis is def2-SVP on H to F, and def2-TZVP on heavier atoms without the main groups' f functions, with diffuse functions on N, chalcogens and halogens. Every structure, vibration and energy here is from DFT or beyond. ", "energies": "Final energies are single points by PySCF, in the def2-TZVPD basis with density fitting, in SMD's continuum of water at 25 °C, with SMD18's radii for Br and I and at least 2 Å for each metal. Elements past Kr have def2's scalar-relativistic core potentials, and there is no other relativity, no spin–orbit coupling and no counterpoise correction. The second continuum is C-PCM, with 1.2 times the van der Waals radii (1.32 Å for H, and at least 2.4 Å for metals) and no surface tensions. The values in a vacuum are on the same structures. There most ions with two or more negative charges don't bind their last electrons, which only the basis holds in.", "charges_and_bond_orders": "Charges, Wiberg's bond orders (both in intrinsic atomic orbitals) and frontier levels are ωB97M-V's in SMD. Atoms are numbered by their lines in that point's own structure, and angles are in degrees.", "free_energies": "A free energy adds to each method's energy the zero-point and thermal terms of a rigid rotor and harmonic oscillator, with Grimme's free-rotor entropy for soft modes, at 1 mol/L. Each state is the lowest arrangement that was found for it, with no symmetry number or entropy of conformers, so values are for one bond. Changes of conformer and of hydrogen bonds, the moves of protons away from an intermediate's centre or within the reactants' and products' complexes, and a metal's uptake of water are all taken to be fast.", "barriers_and_rates": "The barrier is the largest rise in free energy along the path, from the separate reactants, their complex, or any intermediate that is reached before that rise's top. B3LYP-D4, with estimated thermal terms, judges which minima off the path are so reached. But where such a minimum seemed deep enough to raise the barrier, and its way in lay within about 30 kJ/mol of that top, ωB97M-V at 25 °C settles it for all methods. Every method's barrier is along the path that is lowest by ωB97M-V, which needn't be its own lowest. Rates are Eyring's, with no tunnelling or recrossing. The continuum is that of pure water at 25 °C at every temperature, which is a rough stand-in for a hot or concentrated bath, and its own entropy is counted in the energy. Bringing molecules together costs a gas's entropy here, so a barrier from the separate reactants probably grows too fast with temperature, by roughly 15 kJ/mol in 100 K, and these rates give no reliable activation energy."}, "known_errors": "These calculations missed their check against measurements, in every method. On 31 measured rates of molecules in water, ωB97M-V's barriers are 13 kJ/mol (17%) off on average, which is over a hundredfold in rate. It orders 49 of 53 clearly different pairs of molecules' rates rightly, but its differences are about as far off as the measured ones are large. Against 19 etch rates of Si, Ge and their compounds, each taken as one site's barrier, it's 27 kJ/mol (30%) off, and orders only 16 of 21 clear pairs rightly, so it doesn't predict selectivities. Its 22 activation energies are 30 kJ/mol (51%) too low on average. No molecule tested an oxidation, fluoride's attack on Si, or any bond of Si or Ge but Si–O, and nothing tested HfO₂, ZrO₂, a low-k film or any III–V compound but AlN. For Si–O bonds, ωB97M-V's barriers are 13 kJ/mol (19%) too high on average for four methylsiloxanes with H₃O⁺ and OH⁻, but 30 (30%) too low against six etch rates of silica. Water's own path also runs in such a bath, so a barrier above water's doesn't mean that this etchant slows the step. In our own tests, three new searches in place of the one, with an earlier and less thorough way of following them up, moved 102 barriers by 4 kJ/mol (6%) on average, 13 of them by over 10, and by at most 26. Converging and vibrating the structures again in a triple-zeta basis on every atom moved 21 smaller cases' barriers by 1.2 kJ/mol (1.4%) on average, and by at most 4. The forces leave out the grid's response. Adding it, on a finer grid, moved 34 structures' free energies by 0.3 kJ/mol on average (0.4% of a typical barrier), and by at most 3.", "separate_reactants": {"about": "The zero of every level is the cluster alone at 1 mol/L, and the etchant together with its waters at 1 mol/L, each in the continuum.", "cluster": {"centre": "Si2", "centre's_charge": 1.97, "centre's_neighbours": [{"atoms": "Si2–O21", "group": "O(Si), which leaves", "length_ang": 1.622, "bond_order": 0.72, "charge": -1.01, "hydrogen_bonds_accepted": 0}, {"atoms": "Si2–O1", "group": "OH", "length_ang": 1.62, "bond_order": 0.79, "charge": -0.9, "hydrogen_bonds_accepted": 0, "angle_from_the_leaving_atom": 106}, {"atoms": "Si2–O3", "group": "O(Si)", "length_ang": 1.626, "bond_order": 0.71, "charge": -1.01, "hydrogen_bonds_accepted": 0, "angle_from_the_leaving_atom": 110}, {"atoms": "Si2–O20", "group": "O(Si)", "length_ang": 1.626, "bond_order": 0.71, "charge": -1.01, "hydrogen_bonds_accepted": 0, "angle_from_the_leaving_atom": 110}], "highest_filled_eV": -11.339, "lowest_empty_eV": 0.742}, "etchant_with_its_waters": {"molecules": "H₃PO₄ + 4 H₂O", "highest_filled_eV": -11.133}}, "mechanism": "associative: the centre takes a new group, and the bond breaks afterwards", "lowest_path_found": [{"point": "the reactants' complex", "molecules": "Si₈H₈O₁₃ + H₃PO₄ + 4 H₂O", "free_energy_at_25_C_kJ_per_mol": {"ωB97M-V": 11.6, "PBE0-D3(BJ)": 7.0, "r²SCAN-D4": 6.5, "LC-ωPBE-D3(BJ)": 6.7, "ωB97M-V in C-PCM": 17.1}, "energy_without_thermal_terms_by_ωB97M-V_kJ_per_mol": -51.3, "centre": "Si2", "centre's_charge": 1.95, "centre's_neighbours": [{"atoms": "Si2–O21", "group": "O(Si), which leaves", "length_ang": 1.627, "bond_order": 0.71, "charge": -1.01, "hydrogen_bonds_accepted": 0}, {"atoms": "Si2–O1", "group": "OH", "length_ang": 1.61, "bond_order": 0.82, "charge": -0.92, "hydrogen_bonds_accepted": 0, "angle_from_the_leaving_atom": 107}, {"atoms": "Si2–O3", "group": "O(Si)", "length_ang": 1.629, "bond_order": 0.7, "charge": -1.01, "hydrogen_bonds_accepted": 0, "angle_from_the_leaving_atom": 109}, {"atoms": "Si2–O20", "group": "O(Si)", "length_ang": 1.627, "bond_order": 0.71, "charge": -1.01, "hydrogen_bonds_accepted": 0, "angle_from_the_leaving_atom": 109}]}, {"point": "saddle 1", "what": "Between the two ends of its descents, Si2–O28 forms, H42 moves from O23 to O30 and H44 moves from O28 to O25.", "unstable_mode_per_cm": "482i", "that_mode_mostly_changes": ["O28–H44", "O25–H44"], "free_energy_at_25_C_kJ_per_mol": {"ωB97M-V": 86.2, "PBE0-D3(BJ)": 81.5, "r²SCAN-D4": 73.9, "LC-ωPBE-D3(BJ)": 77.5, "ωB97M-V in C-PCM": 91.7}, "energy_without_thermal_terms_by_ωB97M-V_kJ_per_mol": 25.3, "note": "By ωB97M-V, with the thermal terms, it lies under a neighbouring minimum, and so is no barrier from that side.", "centre": "Si2", "centre's_charge": 1.87, "centre's_neighbours": [{"atoms": "Si2–O21", "group": "O(Si), which leaves", "length_ang": 1.788, "bond_order": 0.52, "charge": -1.0, "hydrogen_bonds_accepted": 1}, {"atoms": "Si2–O1", "group": "OH", "length_ang": 1.689, "bond_order": 0.68, "charge": -0.85, "hydrogen_bonds_accepted": 1, "angle_from_the_leaving_atom": 88}, {"atoms": "Si2–O3", "group": "O(Si)", "length_ang": 1.647, "bond_order": 0.68, "charge": -1.0, "hydrogen_bonds_accepted": 0, "angle_from_the_leaving_atom": 95}, {"atoms": "Si2–O20", "group": "O(Si)", "length_ang": 1.659, "bond_order": 0.65, "charge": -1.0, "hydrogen_bonds_accepted": 0, "angle_from_the_leaving_atom": 90}, {"atoms": "Si2–O28", "group": "OH", "length_ang": 1.815, "bond_order": 0.49, "charge": -0.8, "hydrogen_bonds_accepted": 1, "angle_from_the_leaving_atom": 172}], "other_changing_bonds": [{"atoms": "O23–H42", "length_ang": 1.464, "bond_order": 0.22}, {"atoms": "O25–H44", "length_ang": 1.143, "bond_order": 0.49}, {"atoms": "O28–H44", "length_ang": 1.288, "bond_order": 0.34}, {"atoms": "O30–H42", "length_ang": 1.048, "bond_order": 0.61}]}, {"point": "intermediate 1", "what": "an adduct", "molecules": "Si₈H₉O₁₄⁻ + H₃PO₄ + H₃O⁺ + 2 H₂O", "free_energy_at_25_C_kJ_per_mol": {"ωB97M-V": 89.8, "PBE0-D3(BJ)": 86.5, "r²SCAN-D4": 79.6, "LC-ωPBE-D3(BJ)": 82.5, "ωB97M-V in C-PCM": 94.1}, "energy_without_thermal_terms_by_ωB97M-V_kJ_per_mol": 23.4, "centre": "Si2", "centre's_charge": 1.86, "centre's_neighbours": [{"atoms": "Si2–O21", "group": "O(Si), which leaves", "length_ang": 1.808, "bond_order": 0.5, "charge": -1.0, "hydrogen_bonds_accepted": 1}, {"atoms": "Si2–O1", "group": "OH", "length_ang": 1.695, "bond_order": 0.67, "charge": -0.85, "hydrogen_bonds_accepted": 1, "angle_from_the_leaving_atom": 87}, {"atoms": "Si2–O3", "group": "O(Si)", "length_ang": 1.651, "bond_order": 0.67, "charge": -1.0, "hydrogen_bonds_accepted": 0, "angle_from_the_leaving_atom": 94}, {"atoms": "Si2–O20", "group": "O(Si)", "length_ang": 1.663, "bond_order": 0.65, "charge": -1.0, "hydrogen_bonds_accepted": 0, "angle_from_the_leaving_atom": 89}, {"atoms": "Si2–O28", "group": "OH", "length_ang": 1.78, "bond_order": 0.53, "charge": -0.85, "hydrogen_bonds_accepted": 1, "angle_from_the_leaving_atom": 172}]}, {"point": "saddle 2", "what": "Between the two ends of its descents, Si2–O21 breaks and H49 moves from O30 to O21.", "unstable_mode_per_cm": "697i", "that_mode_mostly_changes": ["O21–H49", "O30–H49"], "free_energy_at_25_C_kJ_per_mol": {"ωB97M-V": 96.0, "PBE0-D3(BJ)": 92.1, "r²SCAN-D4": 84.7, "LC-ωPBE-D3(BJ)": 91.1, "ωB97M-V in C-PCM": 95.5}, "energy_without_thermal_terms_by_ωB97M-V_kJ_per_mol": 35.4, "centre": "Si2", "centre's_charge": 1.89, "centre's_neighbours": [{"atoms": "Si2–O21", "group": "O(Si), which leaves", "length_ang": 2.086, "bond_order": 0.31, "charge": -0.93, "hydrogen_bonds_accepted": 1}, {"atoms": "Si2–O1", "group": "OH", "length_ang": 1.666, "bond_order": 0.7, "charge": -0.84, "hydrogen_bonds_accepted": 1, "angle_from_the_leaving_atom": 83}, {"atoms": "Si2–O3", "group": "O(Si)", "length_ang": 1.636, "bond_order": 0.69, "charge": -1.0, "hydrogen_bonds_accepted": 0, "angle_from_the_leaving_atom": 86}, {"atoms": "Si2–O20", "group": "O(Si)", "length_ang": 1.64, "bond_order": 0.68, "charge": -1.0, "hydrogen_bonds_accepted": 0, "angle_from_the_leaving_atom": 84}, {"atoms": "Si2–O28", "group": "OH", "length_ang": 1.71, "bond_order": 0.62, "charge": -0.88, "hydrogen_bonds_accepted": 1, "angle_from_the_leaving_atom": 174}], "other_changing_bonds": [{"atoms": "O21–H49", "length_ang": 1.218, "bond_order": 0.41}, {"atoms": "O30–H49", "length_ang": 1.206, "bond_order": 0.42}]}, {"point": "the products' complex", "molecules": "Si₈H₁₀O₁₄ + H₃PO₄ + 3 H₂O", "free_energy_at_25_C_kJ_per_mol": {"ωB97M-V": 26.7, "PBE0-D3(BJ)": 18.6, "r²SCAN-D4": 17.2, "LC-ωPBE-D3(BJ)": 22.3, "ωB97M-V in C-PCM": 27.3}, "energy_without_thermal_terms_by_ωB97M-V_kJ_per_mol": -34.7, "centre": "Si2", "centre's_charge": 1.95, "centre's_neighbours": [{"atoms": "Si2–O21", "group": "OH(Si), which leaves", "length_ang": 3.612, "bond_order": 0, "charge": -0.86, "hydrogen_bonds_accepted": 2}, {"atoms": "Si2–O1", "group": "OH", "length_ang": 1.629, "bond_order": 0.76, "charge": -0.9, "hydrogen_bonds_accepted": 1}, {"atoms": "Si2–O3", "group": "O(Si)", "length_ang": 1.62, "bond_order": 0.73, "charge": -1.0, "hydrogen_bonds_accepted": 0}, {"atoms": "Si2–O20", "group": "O(Si)", "length_ang": 1.616, "bond_order": 0.71, "charge": -1.01, "hydrogen_bonds_accepted": 0}, {"atoms": "Si2–O30", "group": "OH", "length_ang": 1.638, "bond_order": 0.74, "charge": -0.87, "hydrogen_bonds_accepted": 1}]}], "barrier": {"at_25_C_kJ_per_mol": {"ωB97M-V": 96.0, "PBE0-D3(BJ)": 92.1, "r²SCAN-D4": 84.7, "LC-ωPBE-D3(BJ)": 91.1, "ωB97M-V in C-PCM": 95.5}, "range_over_the_methods_kJ_per_mol": 11.3, "that_range_as_percent_of_ωB97M-V's_barrier": 12, "by_ωB97M-V_it_runs": "from the separate reactants to saddle 2", "its_parts_by_ωB97M-V_kJ_per_mol": {"energy_in_a_vacuum": -28.6, "the_continuum": 64.1, "zero_point_energy": -1.5, "thermal_enthalpy": -2.2, "minus_T_times_entropy": 64.3}, "the_same_rise_by_the_structures'_B3LYP-D4_kJ_per_mol": 88.4}, "rates": [{"celsius": 25, "barrier_by_ωB97M-V_kJ_per_mol": 96.0, "log10_of_the_rate_per_second_with_1_mol_per_L_of_etchant": {"ωB97M-V": -4.0, "PBE0-D3(BJ)": -3.3, "r²SCAN-D4": -2.0, "LC-ωPBE-D3(BJ)": -3.2, "ωB97M-V in C-PCM": -3.9}, "log10_of_the_dilute_rate_constant_from_the_separate_reactants_by_ωB97M-V_L_per_mol_s": -4.0}, {"celsius": 80, "barrier_by_ωB97M-V_kJ_per_mol": 108.4, "log10_of_the_rate_per_second_with_1_mol_per_L_of_etchant": {"ωB97M-V": -3.2, "PBE0-D3(BJ)": -2.6, "r²SCAN-D4": -1.5, "LC-ωPBE-D3(BJ)": -2.4, "ωB97M-V in C-PCM": -3.1}}, {"celsius": 160, "barrier_by_ωB97M-V_kJ_per_mol": 126.5, "log10_of_the_rate_per_second_with_1_mol_per_L_of_etchant": {"ωB97M-V": -2.3, "PBE0-D3(BJ)": -1.8, "r²SCAN-D4": -0.9, "LC-ωPBE-D3(BJ)": -1.7, "ωB97M-V in C-PCM": -2.2}}], "another_path": {"mechanism": "direct: no adduct of the new group was found to lie on the path", "points": ["the reactants' complex", {"point": "saddle 3", "what": "Between the two ends of its descents, Si2–O28 forms, Si2–O21 breaks, H40 moves from O23 to O22, H44 moves from O28 to O25, H48 moves from O22 to O30 and H49 moves from O30 to O21.", "unstable_mode_per_cm": "583i", "that_mode_mostly_changes": ["O30–H49", "O21–H49"], "free_energy_at_25_C_kJ_per_mol": {"ωB97M-V": 97.1, "PBE0-D3(BJ)": 97.1, "r²SCAN-D4": 87.7, "LC-ωPBE-D3(BJ)": 93.5, "ωB97M-V in C-PCM": 99.0}, "energy_without_thermal_terms_by_ωB97M-V_kJ_per_mol": 36.0, "centre": "Si2", "centre's_charge": 1.87, "centre's_neighbours": [{"atoms": "Si2–O21", "group": "OH(Si), which leaves", "length_ang": 1.965, "bond_order": 0.36, "charge": -0.9, "hydrogen_bonds_accepted": 0}, {"atoms": "Si2–O1", "group": "OH", "length_ang": 1.653, "bond_order": 0.75, "charge": -0.9, "hydrogen_bonds_accepted": 0, "angle_from_the_leaving_atom": 83}, {"atoms": "Si2–O3", "group": "O(Si)", "length_ang": 1.642, "bond_order": 0.68, "charge": -1.01, "hydrogen_bonds_accepted": 0, "angle_from_the_leaving_atom": 88}, {"atoms": "Si2–O20", "group": "O(Si)", "length_ang": 1.65, "bond_order": 0.66, "charge": -1.01, "hydrogen_bonds_accepted": 0, "angle_from_the_leaving_atom": 86}, {"atoms": "Si2–O28", "group": "OH", "length_ang": 1.762, "bond_order": 0.56, "charge": -0.84, "hydrogen_bonds_accepted": 1, "angle_from_the_leaving_atom": 175}], "other_changing_bonds": [{"atoms": "O21–H49", "length_ang": 1.179, "bond_order": 0.44}, {"atoms": "O25–H44", "length_ang": 1.052, "bond_order": 0.6}, {"atoms": "O28–H44", "length_ang": 1.45, "bond_order": 0.23}, {"atoms": "O30–H49", "length_ang": 1.247, "bond_order": 0.39}]}, "the products' complex"], "barrier_at_25_C_kJ_per_mol": {"ωB97M-V": 97.1, "PBE0-D3(BJ)": 97.1, "r²SCAN-D4": 87.7, "LC-ωPBE-D3(BJ)": 93.5, "ωB97M-V in C-PCM": 99.0}}, "a_third_path": {"mechanism": "associative: the centre takes a new group, and the bond breaks afterwards", "points": ["the reactants' complex", {"point": "saddle 4", "what": "Between the two ends of its descents, Si2–O28 forms.", "unstable_mode_per_cm": "148i", "that_mode_mostly_changes": ["Si2–O28"], "free_energy_at_25_C_kJ_per_mol": {"ωB97M-V": 62.0, "PBE0-D3(BJ)": 68.8, "r²SCAN-D4": 65.2, "LC-ωPBE-D3(BJ)": 61.9, "ωB97M-V in C-PCM": 63.2}, "energy_without_thermal_terms_by_ωB97M-V_kJ_per_mol": 6.7, "centre": "Si2", "centre's_charge": 1.9, "centre's_neighbours": [{"atoms": "Si2–O21", "group": "O(Si), which leaves", "length_ang": 1.679, "bond_order": 0.64, "charge": -1.01, "hydrogen_bonds_accepted": 1}, {"atoms": "Si2–O1", "group": "OH", "length_ang": 1.652, "bond_order": 0.72, "charge": -0.85, "hydrogen_bonds_accepted": 1, "angle_from_the_leaving_atom": 99}, {"atoms": "Si2–O3", "group": "O(Si)", "length_ang": 1.621, "bond_order": 0.72, "charge": -1.0, "hydrogen_bonds_accepted": 0, "angle_from_the_leaving_atom": 103}, {"atoms": "Si2–O20", "group": "O(Si)", "length_ang": 1.623, "bond_order": 0.71, "charge": -1.0, "hydrogen_bonds_accepted": 0, "angle_from_the_leaving_atom": 100}, {"atoms": "Si2–O28", "group": "OH₂", "length_ang": 2.358, "bond_order": 0.19, "charge": -0.76, "hydrogen_bonds_accepted": 0, "angle_from_the_leaving_atom": 176}]}, {"point": "intermediate 2", "what": "an adduct", "molecules": "Si₈H₁₀O₁₄ + H₃PO₄ + 3 H₂O", "free_energy_at_25_C_kJ_per_mol": {"ωB97M-V": 60.5, "PBE0-D3(BJ)": 62.4, "r²SCAN-D4": 58.6, "LC-ωPBE-D3(BJ)": 57.5, "ωB97M-V in C-PCM": 60.1}, "energy_without_thermal_terms_by_ωB97M-V_kJ_per_mol": -5.4, "centre": "Si2", "centre's_charge": 1.88, "centre's_neighbours": [{"atoms": "Si2–O21", "group": "O(Si), which leaves", "length_ang": 1.711, "bond_order": 0.59, "charge": -1.01, "hydrogen_bonds_accepted": 0}, {"atoms": "Si2–O1", "group": "OH", "length_ang": 1.667, "bond_order": 0.7, "charge": -0.85, "hydrogen_bonds_accepted": 1, "angle_from_the_leaving_atom": 94}, {"atoms": "Si2–O3", "group": "O(Si)", "length_ang": 1.648, "bond_order": 0.68, "charge": -1.0, "hydrogen_bonds_accepted": 0, "angle_from_the_leaving_atom": 96}, {"atoms": "Si2–O20", "group": "O(Si)", "length_ang": 1.667, "bond_order": 0.64, "charge": -1.0, "hydrogen_bonds_accepted": 1, "angle_from_the_leaving_atom": 94}, {"atoms": "Si2–O28", "group": "OH₂", "length_ang": 1.94, "bond_order": 0.38, "charge": -0.71, "hydrogen_bonds_accepted": 0, "angle_from_the_leaving_atom": 179}], "imaginary_modes_counted_as_real_per_cm": ["74i"]}, {"point": "saddle 5", "what": "Between the two ends of its descents, Si2–O21 breaks, H44 moves from O28 to O25, H47 moves from O23 to O29, H48 moves from O29 to O30 and H49 moves from O30 to O21.", "unstable_mode_per_cm": "120i", "that_mode_mostly_changes": ["Si2–O21"], "free_energy_at_25_C_kJ_per_mol": {"ωB97M-V": 105.0, "PBE0-D3(BJ)": 103.0, "r²SCAN-D4": 98.8, "LC-ωPBE-D3(BJ)": 100.0, "ωB97M-V in C-PCM": 108.2}, "energy_without_thermal_terms_by_ωB97M-V_kJ_per_mol": 43.4, "centre": "Si2", "centre's_charge": 1.91, "centre's_neighbours": [{"atoms": "Si2–O21", "group": "OH(Si), which leaves", "length_ang": 2.166, "bond_order": 0.26, "charge": -0.87, "hydrogen_bonds_accepted": 0}, {"atoms": "Si2–O1", "group": "OH", "length_ang": 1.642, "bond_order": 0.75, "charge": -0.85, "hydrogen_bonds_accepted": 1, "angle_from_the_leaving_atom": 84}, {"atoms": "Si2–O3", "group": "O(Si)", "length_ang": 1.617, "bond_order": 0.73, "charge": -1.0, "hydrogen_bonds_accepted": 0, "angle_from_the_leaving_atom": 86}, {"atoms": "Si2–O20", "group": "O(Si)", "length_ang": 1.62, "bond_order": 0.72, "charge": -1.0, "hydrogen_bonds_accepted": 0, "angle_from_the_leaving_atom": 85}, {"atoms": "Si2–O28", "group": "OH₂", "length_ang": 1.756, "bond_order": 0.52, "charge": -0.74, "hydrogen_bonds_accepted": 0, "angle_from_the_leaving_atom": 177}], "other_changing_bonds": [{"atoms": "O21–H49", "length_ang": 1.041, "bond_order": 0.62}, {"atoms": "O25–H44", "length_ang": 1.394, "bond_order": 0.26}, {"atoms": "O28–H44", "length_ang": 1.068, "bond_order": 0.56}, {"atoms": "O30–H49", "length_ang": 1.49, "bond_order": 0.21}]}, "the products' complex"], "barrier_at_25_C_kJ_per_mol": {"ωB97M-V": 105.0, "PBE0-D3(BJ)": 103.0, "r²SCAN-D4": 98.8, "LC-ωPBE-D3(BJ)": 100.0, "ωB97M-V in C-PCM": 108.2}}, "net_reaction": {"about": "That bond's reaction with the neutral reagent, between separate molecules in the continuum with no explicit water, each at 1 mol/L but for water, which is pure. Against eight measured equilibria, ωB97M-V's net reactions are 28 kJ/mol (109%) too favourable for the four in which HF replaces a borate's OH, and 6 (47%) off on average for the rest.", "smiles": "O + O[Si]12O[SiH]3O[SiH]4O[SiH]5O[SiH](O3)O[SiH](O[SiH](O5)O[SiH](O4)O1)O2 >> O[SiH]1O[SiH]2O[SiH]3O[SiH](O1)O[SiH]1O[SiH](O3)O[SiH](O2)O[Si](O)(O)O1", "free_energy_at_25_C_kJ_per_mol": {"ωB97M-V": 22.9, "PBE0-D3(BJ)": 20.4, "r²SCAN-D4": 18.2, "LC-ωPBE-D3(BJ)": 25.1, "ωB97M-V in C-PCM": 21.6}, "energy_without_thermal_terms_by_ωB97M-V_kJ_per_mol": -5.3}, "other_saddles_or_held_points": {"about": "These are the structures' own B3LYP-D4 energies, with no thermal terms, above the reactants' complex. None is on the paths above.", "list": [{"between": ["the reactants' complex", "an adduct"], "is_a_saddle": true, "energy_kJ_per_mol": 51.5, "changing_bonds_ang": ["Si–O 2.28", "O–H 1.46", "O–H 1.06"]}]}, "starts_in_the_search": 10190, "series": ["SiOH with three bridges to a siloxane cage, in which what changes is the cage", "Si(OH)–O at a corner of the cube Si₈O₁₂, whose other corners bear H with each etchant"], "structures_ang": {"the separate cluster": ["O -2.585 -3.057 -1.117", "Si -1.547 -1.897 -0.668", "O -1.271 -1.941 0.934", "Si -0.601 -1.269 2.260", "O 1.021 -1.266 2.093", "Si 2.337 -0.847 1.224", "O 2.424 0.780 1.140", "Si 1.728 2.200 0.742", "O 0.303 2.332 1.523", "Si -1.209 1.779 1.781", "O -1.126 0.269 2.392", "O -2.009 1.737 0.360", "Si -2.156 1.140 -1.150", "O -0.839 1.555 -2.018", "Si 0.783 1.553 -2.188", "O 1.457 2.229 -0.866", "O 1.303 0.013 -2.320", "Si 1.389 -1.495 -1.704", "O 2.191 -1.449 -0.285", "O -0.125 -2.044 -1.441", "O -2.243 -0.487 -1.066", "H -2.368 -3.989 -0.963", "H -0.978 -2.028 3.448", "H 3.540 -1.378 1.857", "H 2.606 3.305 1.117", "H -1.906 2.657 2.717", "H -3.359 1.670 -1.784", "H 1.159 2.307 -3.380", "H 2.081 -2.377 -2.639"], "the reactants' complex": ["O 2.271 -1.809 -1.786", "Si 1.534 -0.423 -1.428", "O -0.080 -0.536 -1.617", "Si -1.566 0.110 -1.468", "O -1.773 0.663 0.050", "Si -1.348 1.713 1.223", "O -1.431 3.229 0.615", "Si -0.857 4.358 -0.408", "O -1.170 3.901 -1.942", "Si -1.083 2.751 -3.096", "O -1.699 1.361 -2.510", "O 0.480 2.521 -3.500", "Si 2.017 2.220 -3.041", "O 2.440 3.275 -1.871", "Si 2.239 3.819 -0.345", "O 0.758 4.490 -0.213", "O 2.358 2.568 0.692", "Si 1.745 1.168 1.276", "O 0.187 1.422 1.683", "O 1.833 0.043 0.103", "O 2.109 0.705 -2.451", "O -3.891 -1.426 1.663", "O -0.715 -3.594 3.170", "P -0.526 -2.296 2.264", "O -1.576 -1.236 2.700", "O 0.817 -1.622 2.670", "O -0.623 -2.751 0.848", "O 1.565 -3.861 -0.250", "O -3.124 -3.317 -0.119", "O 2.940 -2.790 1.852", "H 2.033 -2.629 -1.272", "H -2.583 -0.890 -1.778", "H -2.257 1.608 2.359", "H -1.493 5.645 -0.137", "H -1.840 3.173 -4.272", "H 2.913 2.365 -4.185", "H 3.261 4.817 -0.040", "H 2.521 0.762 2.442", "H -4.104 -0.599 1.204", "H -3.737 -2.095 0.943", "H -0.652 -3.441 4.130", "H -2.523 -1.307 2.287", "H 1.682 -2.083 2.356", "H 0.686 -3.583 0.115", "H 1.472 -4.773 -0.563", "H -2.182 -3.162 0.130", "H -3.190 -3.043 -1.046", "H 3.570 -2.143 1.498", "H 2.596 -3.278 1.064"], "saddle 1": ["O -0.508 -2.484 -0.956", "Si 0.405 -1.221 -0.304", "O 2.039 -1.294 -0.495", "Si 3.475 -0.830 0.082", "O 3.265 0.154 1.371", "Si 2.840 1.626 1.928", "O 3.420 2.765 0.912", "Si 3.289 3.538 -0.519", "O 3.821 2.557 -1.709", "Si 3.859 1.038 -2.311", "O 4.240 0.006 -1.102", "O 2.393 0.652 -2.901", "Si 0.761 0.747 -2.846", "O 0.365 2.276 -2.395", "Si 0.233 3.357 -1.187", "O 1.721 3.897 -0.786", "O -0.446 2.643 0.118", "Si -0.228 1.480 1.258", "O 1.216 1.741 1.983", "O -0.238 0.023 0.584", "O 0.111 -0.307 -1.812", "O -3.767 -4.852 3.691", "O -3.361 -0.973 0.663", "P -2.958 -2.243 1.353", "O -1.750 -2.108 2.306", "O -4.175 -2.778 2.177", "O -2.624 -3.392 0.313", "O 0.438 -2.158 1.250", "O -3.106 2.525 -1.259", "O -2.604 0.031 -1.509", "H -0.731 -2.349 -1.890", "H 4.304 -1.968 0.476", "H 3.396 1.830 3.263", "H 4.082 4.764 -0.496", "H 4.868 0.959 -3.365", "H 0.239 0.526 -4.198", "H -0.593 4.487 -1.606", "H -1.299 1.608 2.245", "H -2.979 -4.735 4.246", "H -3.580 -5.644 3.161", "H -1.809 -3.167 -0.231", "H -2.885 -0.427 -0.610", "H -3.997 -3.588 2.762", "H -0.706 -2.148 1.843", "H 0.738 -3.075 1.161", "H -4.053 2.714 -1.163", "H -2.693 2.835 -0.435", "H -2.808 1.035 -1.416", "H -1.620 -0.069 -1.647"], "intermediate 1": ["O -0.508 -2.481 -0.983", "Si 0.405 -1.230 -0.294", "O 2.040 -1.274 -0.523", "Si 3.475 -0.830 0.067", "O 3.269 0.143 1.365", "Si 2.846 1.614 1.926", "O 3.436 2.756 0.917", "Si 3.297 3.536 -0.509", "O 3.820 2.562 -1.707", "Si 3.860 1.045 -2.313", "O 4.250 0.012 -1.107", "O 2.394 0.655 -2.899", "Si 0.762 0.755 -2.841", "O 0.377 2.289 -2.389", "Si 0.241 3.363 -1.176", "O 1.727 3.898 -0.762", "O -0.450 2.643 0.120", "Si -0.227 1.476 1.257", "O 1.222 1.736 1.972", "O -0.248 0.021 0.586", "O 0.100 -0.293 -1.810", "O -3.819 -4.881 3.641", "O -3.368 -1.013 0.613", "P -2.981 -2.277 1.312", "O -1.808 -2.111 2.329", "O -4.198 -2.830 2.112", "O -2.568 -3.419 0.303", "O 0.444 -2.163 1.221", "O -3.099 2.517 -1.227", "O -2.583 0.034 -1.546", "H -0.731 -2.326 -1.914", "H 4.297 -1.976 0.454", "H 3.396 1.811 3.265", "H 4.091 4.762 -0.483", "H 4.866 0.972 -3.371", "H 0.240 0.543 -4.195", "H -0.581 4.496 -1.594", "H -1.292 1.610 2.251", "H -3.369 -4.633 4.465", "H -3.230 -5.531 3.223", "H -1.761 -3.161 -0.250", "H -2.872 -0.439 -0.668", "H -4.026 -3.636 2.711", "H -0.838 -2.142 1.913", "H 0.750 -3.076 1.119", "H -4.037 2.693 -1.050", "H -2.624 2.805 -0.429", "H -2.794 1.034 -1.431", "H -1.592 -0.061 -1.669"], "saddle 2": ["O -0.241 -2.768 -0.341", "Si 0.405 -1.400 0.354", "O 2.031 -1.227 0.308", "Si 3.313 -0.717 1.156", "O 2.839 0.411 2.240", "Si 2.196 1.898 2.434", "O 2.958 2.936 1.429", "Si 3.133 3.485 -0.097", "O 3.936 2.374 -0.980", "Si 4.187 0.798 -1.327", "O 4.335 -0.029 0.077", "O 2.911 0.214 -2.151", "Si 1.329 0.253 -2.548", "O 0.805 1.801 -2.379", "Si 0.336 3.021 -1.414", "O 1.653 3.711 -0.744", "O -0.630 2.435 -0.226", "Si -0.647 1.462 1.099", "O 0.613 1.858 2.055", "O -0.522 -0.076 0.634", "O 0.412 -0.723 -1.619", "O -2.931 1.788 -1.946", "O -3.658 -2.237 -1.244", "P -3.654 -2.587 0.202", "O -2.527 -3.609 0.601", "O -3.555 -1.339 1.119", "O -4.991 -3.294 0.679", "O 0.236 -1.979 1.955", "O -2.071 -1.402 3.151", "O -1.890 -0.627 -2.372", "H -0.216 -2.811 -1.309", "H 3.998 -1.801 1.858", "H 2.368 2.332 3.818", "H 3.872 4.745 -0.090", "H 5.410 0.658 -2.114", "H 1.192 -0.116 -3.961", "H -0.408 4.019 -2.180", "H -1.904 1.689 1.809", "H -3.869 1.770 -1.701", "H -2.474 2.187 -1.186", "H -5.284 -4.042 0.129", "H -2.503 -1.278 -1.924", "H -2.973 -1.399 1.984", "H -1.617 -3.366 0.241", "H 0.616 -2.849 2.138", "H -2.309 -2.108 3.771", "H -1.181 -1.657 2.774", "H -2.276 0.280 -2.196", "H -0.754 -0.686 -1.969"], "the products' complex": ["O 0.073 -2.319 0.321", "Si 1.473 -1.604 -0.110", "O 2.387 -1.480 1.223", "Si 3.300 -0.517 2.174", "O 3.941 0.672 1.263", "Si 3.819 2.083 0.455", "O 3.119 3.192 1.424", "Si 1.783 3.707 2.206", "O 1.372 2.606 3.338", "Si 1.065 1.050 3.716", "O 2.354 0.133 3.330", "O -0.211 0.534 2.842", "Si -1.568 0.764 1.974", "O -1.416 2.084 1.035", "Si -0.524 3.128 0.157", "O 0.561 3.853 1.137", "O 0.270 2.319 -1.013", "Si 1.464 1.296 -1.432", "O 2.888 1.865 -0.867", "O 1.176 -0.141 -0.730", "O -1.794 -0.551 1.015", "O -5.290 -1.823 -1.569", "O -2.037 -0.173 -1.659", "P -1.932 -1.477 -2.547", "O -3.333 -1.685 -3.206", "O -1.434 -2.647 -1.764", "O -1.051 -1.094 -3.775", "O 1.412 -1.788 -3.866", "O -4.202 -2.011 0.896", "O 2.242 -2.429 -1.297", "H -0.526 -2.543 -0.463", "H 4.362 -1.302 2.796", "H 5.146 2.542 0.055", "H 2.046 4.996 2.838", "H 0.798 0.937 5.148", "H -2.741 0.935 2.833", "H -1.395 4.134 -0.445", "H 1.522 1.182 -2.887", "H -5.824 -1.014 -1.581", "H -1.985 -0.310 -0.677", "H -1.080 -1.241 0.930", "H -4.127 -1.730 -2.550", "H -4.904 -1.876 -0.652", "H -0.059 -1.362 -3.756", "H 1.955 -1.036 -4.152", "H -3.354 -1.521 0.956", "H -3.973 -2.931 1.097", "H 1.767 -2.043 -2.984", "H 2.469 -3.364 -1.178"], "saddle 3": ["O -0.286 -2.509 -0.831", "Si 0.455 -1.259 -0.043", "O 2.093 -1.165 -0.125", "Si 3.481 -0.833 0.634", "O 3.191 0.076 1.962", "Si 2.533 1.463 2.516", "O 3.091 2.706 1.618", "Si 3.261 3.554 0.238", "O 4.004 2.623 -0.878", "Si 4.137 1.153 -1.575", "O 4.397 0.036 -0.411", "O 2.747 0.792 -2.345", "Si 1.136 0.852 -2.553", "O 0.579 2.266 -1.954", "Si 0.336 3.381 -0.795", "O 1.786 3.972 -0.321", "O -0.394 2.691 0.486", "Si -0.421 1.360 1.439", "O 0.913 1.388 2.387", "O -0.396 0.043 0.508", "O 0.379 -0.402 -1.810", "O -3.222 1.057 -0.656", "O -3.673 -0.733 1.331", "P -3.092 -1.984 1.871", "O -1.810 -1.860 2.742", "O -4.172 -2.635 2.840", "O -2.730 -3.047 0.769", "O 0.389 -1.991 1.558", "O -3.426 -2.689 -1.733", "O -1.969 -0.440 -2.418", "H -0.755 -3.116 -0.238", "H 4.208 -2.038 1.028", "H 2.910 1.654 3.914", "H 4.052 4.757 0.482", "H 5.253 1.158 -2.517", "H 0.828 0.801 -3.985", "H -0.486 4.474 -1.309", "H -1.609 1.410 2.286", "H -4.102 1.335 -0.951", "H -3.385 0.412 0.077", "H -3.084 -2.891 -0.163", "H -2.397 -1.315 -2.257", "H -3.881 -3.440 3.303", "H -0.879 -1.931 2.257", "H 0.816 -2.855 1.655", "H -4.365 -2.503 -1.900", "H -3.236 -3.502 -2.229", "H -2.441 0.185 -1.784", "H -0.759 -0.461 -2.116"], "saddle 4": ["O -0.152 -2.284 -0.671", "Si 0.472 -0.771 -0.440", "O 2.023 -0.689 0.021", "Si 3.207 0.128 0.775", "O 2.555 1.268 1.741", "Si 1.770 2.690 1.888", "O 2.394 3.754 0.820", "Si 2.596 4.254 -0.720", "O 3.590 3.213 -1.489", "Si 3.990 1.660 -1.792", "O 4.114 0.861 -0.373", "O 2.819 0.971 -2.690", "Si 1.249 0.751 -3.079", "O 0.481 2.192 -2.994", "Si -0.102 3.399 -2.067", "O 1.150 4.263 -1.473", "O -0.950 2.771 -0.823", "Si -0.938 1.868 0.538", "O 0.190 2.467 1.557", "O -0.545 0.343 0.160", "O 0.543 -0.283 -2.045", "O 1.165 -4.096 1.888", "O -3.712 -0.585 -0.048", "P -3.343 -1.770 0.909", "O -2.528 -1.377 2.090", "O -4.744 -2.363 1.269", "O -2.645 -2.887 0.035", "O 0.219 -1.502 1.787", "O -4.877 -3.918 3.345", "O -2.493 -0.184 -2.314", "H -0.148 -2.564 -1.601", "H 4.045 -0.772 1.562", "H 1.924 3.204 3.246", "H 3.173 5.595 -0.736", "H 5.266 1.610 -2.502", "H 1.153 0.237 -4.444", "H -0.964 4.268 -2.864", "H -2.251 1.924 1.170", "H 1.349 -4.347 0.969", "H 2.024 -4.165 2.334", "H -1.687 -2.707 -0.185", "H -3.179 -0.469 -0.904", "H -4.769 -2.964 2.087", "H -0.747 -1.506 1.982", "H 0.524 -2.433 1.878", "H -4.170 -4.584 3.341", "H -4.746 -3.425 4.172", "H -2.777 -0.837 -2.972", "H -1.519 -0.211 -2.336"], "intermediate 2": ["O -0.832 -2.099 -0.700", "Si 0.099 -0.871 -0.064", "O 1.676 -1.163 0.312", "Si 3.169 -0.632 0.612", "O 3.122 0.452 1.838", "Si 2.411 1.774 2.469", "O 2.844 3.083 1.596", "Si 3.056 3.794 0.143", "O 3.828 2.759 -0.852", "Si 3.754 1.378 -1.725", "O 3.796 0.107 -0.704", "O 2.364 1.356 -2.572", "Si 0.740 1.113 -2.494", "O 0.069 2.479 -1.880", "Si 0.065 3.659 -0.763", "O 1.597 4.158 -0.490", "O -0.551 3.080 0.637", "Si -0.594 1.717 1.541", "O 0.792 1.598 2.394", "O -0.719 0.456 0.526", "O 0.415 -0.167 -1.590", "O 0.703 -4.096 2.030", "O -4.503 -1.071 0.335", "P -3.750 -2.133 1.198", "O -2.855 -1.570 2.246", "O -4.894 -2.984 1.874", "O -3.005 -3.125 0.235", "O -0.268 -1.656 1.673", "O -3.080 0.359 -1.228", "O -2.050 -1.475 -3.075", "H -1.095 -1.946 -1.639", "H 4.038 -1.748 0.984", "H 2.830 1.947 3.858", "H 3.845 5.014 0.298", "H 4.896 1.319 -2.634", "H 0.240 0.934 -3.860", "H -0.739 4.790 -1.222", "H -1.732 1.784 2.456", "H 1.615 -4.069 2.361", "H 0.765 -4.564 1.181", "H -2.118 -2.768 -0.117", "H -2.678 -2.130 -3.418", "H -5.586 -3.323 1.279", "H -1.228 -1.648 1.950", "H 0.092 -2.578 1.815", "H -2.759 -0.224 -1.954", "H -3.924 -0.497 -0.304", "H -2.285 0.570 -0.703", "H -1.575 -1.144 -3.853"], "saddle 5": ["O -0.796 -2.294 -0.974", "Si 0.067 -1.144 -0.181", "O 1.678 -1.114 -0.327", "Si 3.083 -0.821 0.449", "O 2.770 0.071 1.778", "Si 2.204 1.483 2.372", "O 2.867 2.711 1.529", "Si 3.044 3.582 0.163", "O 3.752 2.650 -0.976", "Si 3.843 1.199 -1.712", "O 4.020 0.036 -0.576", "O 2.453 0.913 -2.514", "Si 0.870 1.108 -2.802", "O 0.362 2.523 -2.174", "Si 0.121 3.560 -0.940", "O 1.574 4.043 -0.371", "O -0.691 2.802 0.253", "Si -0.746 1.514 1.251", "O 0.585 1.522 2.198", "O -0.731 0.159 0.354", "O 0.025 -0.127 -2.093", "O 1.244 -4.244 1.474", "O -4.195 -0.732 1.317", "P -3.517 -2.048 1.523", "O -2.243 -2.051 2.343", "O -4.603 -3.002 2.213", "O -3.253 -2.799 0.135", "O 0.010 -1.987 1.358", "O -3.723 1.096 -0.590", "O -2.425 0.095 -2.683", "H -0.879 -2.242 -1.938", "H 3.760 -2.057 0.829", "H 2.556 1.598 3.784", "H 3.868 4.759 0.422", "H 4.978 1.176 -2.629", "H 0.613 1.107 -4.244", "H -0.639 4.719 -1.398", "H -1.942 1.583 2.082", "H 0.640 -5.003 1.448", "H 1.756 -4.357 2.291", "H -2.368 -2.645 -0.282", "H -2.831 -0.755 -2.912", "H -4.264 -3.882 2.453", "H -0.952 -2.035 1.819", "H 0.474 -2.890 1.431", "H -4.600 1.429 -0.833", "H -3.890 0.411 0.110", "H -2.942 0.442 -1.899", "H -0.986 -0.062 -2.332"]}, "run_times": ["search by a learned potential (OrbMol-v2) plus a model of solvation (49 atoms): 1,802 s on 32 vCPUs (AMD EPYC).", "convergence of saddles, with the descents to their ends, by B3LYP-D4 in C-PCM water, in PySCF, 10 runs (49 atoms): 972 to 11,927 s each on 32 vCPUs (AMD EPYC, Intel Xeon).", "relaxation of the lowest candidates by B3LYP-D4 in C-PCM water, in PySCF, 8 runs (29 to 49 atoms): 219 to 4,932 s each on 32 vCPUs (AMD EPYC, Intel Xeon).", "vibrations by B3LYP-D4 in C-PCM water, in PySCF, 64 runs (29 to 49 atoms): 735 to 5,929 s each on 32 vCPUs (AMD EPYC, Intel Xeon).", "def2-TZVPD single points in PySCF, in four functionals in SMD water, and in ωB97M-V also in C-PCM and a vacuum, 9 runs (49 atoms): 1,432 to 3,665 s each on 32 vCPUs (AMD EPYC, Intel Xeon).", "search by a learned potential (OrbMol-v2) plus a model of solvation, 3 runs (20 to 32 atoms): 565 to 800 s each on 16 vCPUs (AMD EPYC, Intel Xeon).", "relaxation of the lowest candidates by B3LYP-D4 in C-PCM water, in PySCF (20 atoms): 182 s on 8 vCPUs (AMD EPYC).", "vibrations by B3LYP-D4 in C-PCM water, in PySCF (20 atoms): 343 s on 16 vCPUs (AMD EPYC).", "search by a learned potential (OrbMol-v2) plus a model of solvation (3 atoms): 10 s on 4 vCPUs (AMD EPYC).", "relaxation of the lowest candidates by B3LYP-D4 in C-PCM water, in PySCF (3 atoms): 17 s on 4 vCPUs (AMD EPYC).", "vibrations by B3LYP-D4 in C-PCM water, in PySCF (3 atoms): 7 s on 4 vCPUs (AMD EPYC).", "def2-TZVPD single points in PySCF, in four functionals in SMD water, and in ωB97M-V also in C-PCM and a vacuum, 2 runs (29 to 32 atoms): 876 to 1,039 s each on 16 vCPUs (AMD EPYC, Intel Xeon).", "def2-TZVPD single points in PySCF, in four functionals in SMD water, and in ωB97M-V also in C-PCM and a vacuum, 2 runs (3 to 20 atoms): 18 to 464 s each on 4 vCPUs (AMD EPYC, Intel Xeon)."]}